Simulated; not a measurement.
{"formula": "Co2Ta9S6", "space_group": "P-62m", "property": "dilute substitutional solute", "of": {"solute": "Ga"}, "method": {"name": "r²SCAN supercell, relaxed in a fixed cell and corrected for its strain", "program": "dft", "known_error": "In pure non-magnetic metals, plain r²SCAN missed 22 measured heats of solution by 0.13 eV on average and up to 0.5, 32 changes of volume by 0.6 Å³ and up to 3.8, with transition metals' the worst, and 18 bindings with a vacancy by 0.07 eV and up to 0.2, and all three heats at saturation were 0.3 to 0.7 eV too high; no compound was checked; no magnet was checked in this functional."}, "notes": ["An element's sites are numbered in the order in which the structure lists them.", "The values leave out spin–orbit coupling.", "The remaining notes are on the crystal's structure and ground state.", "A measured crystal that otherwise matches it is reported with a distortion to a lower symmetry, which the calculated one lacks.", "r²SCAN can give a metal moments that are too large, or that the real one lacks, and can choose the wrong order."], "caution": "The crystal's structure or ground state is in some doubt; see the notes after the results.", "values": {"replaces": "Co", "heat_of_solution_from_its_element_eV": -0.31, "chemical_potential_of_the_replaced_atom_for_that_heat_from_its_element_eV": -0.43, "heat_of_solution_at_saturation_eV": 0.28, "change_of_volume_Å3_per_solute_atom": 2.4}, "structure": {"cell": {"a": 10.224, "c": 3.346}, "sites": [["Co", "2c", "1/3", "2/3", 0], ["Ta", "3f", 0.4556, 0, 0], ["Ta", "6k", 0.2002, 0.737, 0.5], ["S", "3f", 0.7037, 0, 0], ["S", "3g", 0.2728, 0, 0.5]], "relaxed_in": "r²SCAN", "starting_structure": "a calculated one from the Materials Project"}, "ground_state": {"method": "r²SCAN", "program": "dft", "energy_above_hull_meV_per_atom": 0, "magnetic_order": "antiferromagnetic"}, "notes_on_the_results": {"notes": ["One atom of Ga took the place of one of Co or S or Ta in an antiferromagnetic supercell of 68 atoms that repeats every 10.8 Å, and the atoms were relaxed in the fixed cell. Each of ten unlike sites was calculated.", "Its heat of solution on Co is −0.31 eV, counted from α-Ga (space group Cmce), so dissolving it gives off heat. That is for the growth of the host that favours the solute most, with a chemical potential, counted from the element at 0 K, of −0.43 eV for Co, in equilibrium with solid Ta₃S₂ from the Materials Project. The heat would be 1.04 eV on S1, 1.07 eV on S1, 1.30 eV on Ta2, 1.32 eV on Ta2, 1.36 eV on Ta2, 2.03 eV on Ta1, 2.04 eV on Ta1, 2.16 eV on S2 and 2.16 eV on S2, in the growth that favours each. So those differences needn't be site preferences. The Ga prefers the site of Co to that of S1 by 1.36 eV where the host is grown poorest in Co or S, and the site of Co to that of Ta2 by 1.23 eV where it is poorest in Ta. At saturation the heat on Co is 0.28 eV, with chemical potentials, counted from the elements at 0 K, of −0.60 eV for Ga and −0.43 eV for Co, in equilibrium with solid Ta₂S₃ (structure by analogy), solid Ta₃S₂ from the Materials Project and solid Ta₃Ga₂ from the Materials Project. That heat depends on how stable solid Ta₂S₃ really is, for which only a predicted structure was used. The higher the heat at saturation, the less dissolves.", "With the Ga on Co, relaxing moves the nearest atoms: 6 Ta by 0.09 Å outwards. The Ga stays on the site, and as nearest neighbours has 9 Ta at 2.57 to 2.88 Å. By the cell's stress and the host's bulk modulus, each atom of Ga would swell the crystal by 2.4 Å³, or 14% of a mean atom's volume. The Ga itself has next to no moment. The cell has a net moment of 1.11 μB.", "On S1 the Ga would change the volume by +1.2 Å³, and has 5 Ta at 2.63 to 2.82 Å. On S1 it would change the volume by +1.2 Å³, and has 5 Ta at 2.63 to 2.81 Å. On Ta2 it would change the volume by +0.9 Å³, and has 2 Co at 2.33 Å, 3 S at 2.55 to 2.89 Å and 2 Ta at 2.84 Å. On Ta2 it would change the volume by +1.0 Å³, and has 2 Co at 2.34 Å, 3 S at 2.53 to 2.92 Å and 2 Ta at 2.80 to 2.85 Å.", "No site between the atoms was calculated. Each cell was relaxed again after the Ga had been pushed 0.3 Å off its place, so that no symmetry could hold it. That gained no more than 0.02 eV. A lower form may still have been missed. Zero-point motion and the entropy of vibrations are left out.", "The remaining notes are on the crystal's structure and ground state.", "In its magnetic order, a distortion shifts atoms by up to 0.01 Å, which is averaged out in the structure that is given."]}, "run_times": {"this_property": ["Choice of a supercell: 1 s on 16 vCPUs (AMD EPYC).", "r²SCAN single point, 13 runs (spin-polarised): from 5.5 min (34 atoms, 288 k-points) to 19 min (68 atoms, 144 k-points) on 16 vCPUs (AMD EPYC), summing to 2.4 h.", "r²SCAN relaxation in a fixed cell, 30 runs (68 atoms, 16 k-points, spin-polarised): from 84 s (5 steps) to 5.9 min (9 steps) on 16 vCPUs (AMD EPYC), summing to 97 min.", "Together these used 64 vCPU-hours.", "Its runs, timed or not, include those on the perfect crystal, but not any shared ones behind its elements' energies and its competing phases."]}}